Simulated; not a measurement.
{"formula": "K2AgVS4", "space_group": "Fddd", "property": "the gap and the moments in a hybrid functional", "method": {"name": "a hybrid functional, starting from the crystal as relaxed in r²SCAN+rVV10", "program": "dft", "settings": {"hybrid": "B3LYP"}, "run_in": "B3LYP", "as_run": ["The DFT code calculated the crystal as relaxed in r²SCAN+rVV10, with no atom moved, in B3LYP, which has 20% exact exchange at every range, with parameters fitted to molecules."], "in_general": "Bands and any moments are made self-consistent in the hybrid from the ground state's magnetic order, with atoms held and without spin–orbit coupling. The less a crystal screens, the more exact exchange it needs. In our tests against 125 nonmagnetic solids' measured gaps, HSE06 was mostly nearer where PBE0 gave under 5 eV, which averaged 0.5 too wide. PBE0 was nearer above. Beyond 6.5 eV both fell short. The DFT code gives the levels and the moments, and our own scripts find the band edges among them."}, "notes": ["The DFT code calculated the crystal as relaxed in r²SCAN+rVV10, with no atom moved, in B3LYP, which has 20% exact exchange at every range, with parameters fitted to molecules."], "values": {"band_gap_by_B3LYP_in_eV": 2.69}, "structure": {"origin_choice": 2, "cell": {"a": 5.765, "b": 12.811, "c": 21.943}, "sites": [["K", "16g", 0.125, 0.125, 0.443], ["Ag", "8a", 0.125, 0.125, 0.125], ["V", "8b", 0.125, 0.125, 0.625], ["S", "32h", 0.0787, 0.2733, 0.9332]], "relaxed_in": "r²SCAN+rVV10", "starting_structure": "a measured one from the Crystallography Open Database"}, "notes_on_the_results": {"notes": ["Band gap (B3LYP): 2.69 eV, indirect, from a point near k = (0.49, 0, 0) to Γ. The least direct gap is 2.77 eV, at a point near k = (0.49, 0, 0). r²SCAN+rVV10's own gap is 1.53 eV, and its least direct gap is 1.61 eV. Here k is in the reciprocal axes of the conventional cell."]}, "run_times": {"this_calculation": ["B3LYP single point with band energies (16 atoms, 45 k-points, bands at 5 k-points): 90 s on 16 vCPUs (Intel Xeon)."]}}